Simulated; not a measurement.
{"formula": "LiFePt6", "space_group": "Fm-3m", "property": "relaxed structure and formation energy", "method": {"name": "r²SCAN", "program": "our DFT code", "known_error": "On magnetic metals in our tests, it missed measured formation enthalpies by 0.08 eV per atom and volumes by 2% on average. Its competing phases and elements may have used any of our builds. Put on one zero, their energies agreed within 0.13 meV per atom in nine of ten, but about one magnetic run in fifty ended in another state."}, "notes": ["A learned potential took the relaxation's first steps, and DFT finished it. No distortion of lower symmetry was looked for, except any that an order of spins or orbitals brings, so the crystal may be unstable against one.", "The values with spin–orbit coupling rest on a further run, with no atom moved and the spins started along c. All the others leave it out. In our tests on six compounds, our DFT code and VASP differed by 0.01 eV per atom on average in the coupling's effect on the formation energy.", "The hull is built from a list of measured and predicted phases of these elements, in the same method. Most of those were relaxed by a learned potential and then loosely by DFT, which in a few left the potential's cell as it was.", "In our tests the cohesive energies of 22 transition metals missed by 0.4 eV per atom on average, and a compound carries its elements' errors in proportion.", "The states at the Fermi level are averaged over about 0.1 eV.", "The formation energy is relative to bcc Li, ferromagnetic bcc Fe and fcc Pt.", "r²SCAN puts the magnetic metals Cr, Fe and Co too low in energy beside many of their compounds, so one that has been made can seem unstable, most of all where that element is among its competing phases. In our tests, the formation energies of CoSb, Co₂P, Zr₂Co, HfCo₂, FeGe, FeSi and Cr₃Si lay about 0.1 to 0.2 eV per atom above measured ones, but those of Pt's alloys with Cr or Fe (CrPt₃, FePt, FePt₃ and Fe₃Pt) lay about as far below.", "r²SCAN can give a metal moments that are too large, or that the real one lacks, and can choose the wrong order."], "values": {"formation_energy_eV_per_atom": -0.389, "energy_above_hull_meV_per_atom": 0, "cohesive_energy_eV_per_atom": 5.43, "band_gap_eV": 0.0, "states_at_fermi_level_per_eV_per_atom": 0.66, "unenhanced_sommerfeld_coefficient_mJ_per_K2_per_mol_of_atoms": 1.56, "density_g_per_cm3": 17.72, "volume_Å3_per_atom": 14.45, "magnetic_order": "ferromagnetic", "kind_of_order_is_decided_in_this_method": true, "net_moment_μB_per_formula_unit": 4.35, "formation_energy_with_spin_orbit_eV_per_atom": -0.367, "band_gap_with_spin_orbit_eV": 0.0, "states_at_fermi_level_with_spin_orbit_per_eV_per_atom": 0.68, "dimensions_of_bonding": 3, "is_polar": false, "nearest_neighbours_Å": {"Fe–Pt": 2.73, "Li–Pt": 2.73}, "neighbours": {"Li": "12 Pt at 2.73 Å [cuboctahedron]", "Fe": "12 Pt at 2.73 Å [cuboctahedron]", "Pt": "2 Li at 2.73 Å, 2 Fe at 2.73 Å and 8 Pt at 2.73 Å [cuboctahedron]"}, "shortest_distances_of_other_pairs_Å": {"Li–Fe": 3.87}, "lowest_mixture_of_other_formulas": [{"formula": "FePt3", "space_group": "Pm-3m", "share_of_atoms": 0.5, "formation_energy_eV_per_atom": -0.297, "structure_is_from": "the Materials Project"}, {"formula": "LiPt3", "space_group": "Cmmm", "share_of_atoms": 0.5, "formation_energy_eV_per_atom": -0.47, "structure_is_from": "Alexandria"}], "energy_above_that_mixture_meV_per_atom": -6}, "structure": {"cell": {"a": 7.732}, "sites": [["Li", "4a", 0, 0, 0], ["Fe", "4b", 0.5, 0.5, 0.5], ["Pt", "24d", 0, 0.25, 0.25]], "relaxed_in": "r²SCAN", "before_relaxation": {"source": "a calculated one, made by putting other elements into a structure from the Materials Project or the Crystallography Open Database and relaxing it with the learned potential PET-OMat", "space_group": "Fm-3m", "cell": {"a": 7.719}, "sites": [["Li", "4a", 0, 0, 0], ["Fe", "4b", 0.5, 0.5, 0.5], ["Pt", "24d", 0, 0.25, 0.25]]}}, "notes_on_the_results": {"notes": ["Another structure of this formula, one from Alexandria in space group P4/mmm, lies 16 meV per atom above the crystal."]}, "run_times": {"relaxation_and_ground_state": ["The learned potential PET-OMat, first guess at the structure, which DFT may not use (8 atoms): 5 s on 4 vCPUs (Intel Xeon).", "Our DFT code, r²SCAN single point, 6 runs (8 atoms): from 7 s (7×7×7 k-mesh, light settings) to 14 s (9×9×9 k-mesh, spin-polarised) on 4 vCPUs (Intel Xeon), summing to 57 s.", "Our DFT code, r²SCAN single point, 4 runs (spin-polarised): from 12 s (16 atoms, 256 k-points, light settings) to 43 s (16 atoms, 392 k-points) on 16 vCPUs (Intel Xeon), summing to 1.8 min.", "Our DFT code, r²SCAN relaxation (8 atoms, 7×7×7 k-mesh, spin-polarised, 5 steps): 18 s on 4 vCPUs (Intel Xeon).", "Our DFT code, r²SCAN relaxation, 2 runs (16 atoms, spin-polarised, 4 steps): 25 s (245 k-points) and 29 s (392 k-points) on 16 vCPUs (Intel Xeon).", "Our DFT code, r²SCAN single point with band energies (8 atoms, 9×9×9 k-mesh, bands at 72 k-points, spin-polarised): 27 s on 4 vCPUs (Intel Xeon).", "Our DFT code, r²SCAN single point with density of states (8 atoms, 6×6×6 k-mesh, 12×12×12 k-mesh for the density of states, spin-polarised): 26 s on 4 vCPUs (Intel Xeon).", "Our DFT code, r²SCAN+SOC single point with density of states (8 atoms, 6×6×6 k-mesh, 12×12×12 k-mesh for the density of states): 35 s on 16 vCPUs (Intel Xeon).", "Together these used 62 vCPU-minutes."]}}